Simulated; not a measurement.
{"formula": "BaNiAs2", "space_group": "Cmcm", "property": "electric field gradients and quadrupole couplings", "method": {"name": "r²SCAN", "program": "our DFT code", "known_error": "In our tests on 74 crystals, 83 quadrupole couplings of various elements lay typically 10% from the measured ones, and within 25% four times in five, though small ones can be far off."}, "notes": ["The gradients are for atoms at rest. Vzz is the tensor's principal value of largest size. A coupling is the size of eQVzz/h, for the isotope's tabulated quadrupole moment Q (Stone, IAEA, INDC(NDS)-0833, 2021). A site's number counts its element's sites in the structure's order.", "The gradient at Ni is less sure than the known error says. In our repeats of gradients over 0.3 × 10²¹ V/m² that passed our other checks, our DFT code's and VASP's sizes differed by over a quarter at 17 of 48 sites of Ni and 12 of 44 of Ir, against 4% of all others."], "caution": "Some of these results are doubtful; see the notes after them.", "values": {"sites": {"Ba": {"Vzz_1e21_V_per_m2": 1.38, "asymmetry": 0.65, "isotope": "137Ba", "quadrupole_coupling_size_MHz": 7.88, "highest_NQR_line_MHz": 4.21}, "Ni": {"Vzz_1e21_V_per_m2": -1.66, "asymmetry": 0.39, "isotope": "61Ni", "quadrupole_coupling_size_MHz": 6.51, "highest_NQR_line_MHz": 3.34}, "As1": {"Vzz_1e21_V_per_m2": -25.5, "asymmetry": 0.87, "Vzz_axis": "along a", "isotope": "75As", "quadrupole_coupling_size_MHz": 192, "highest_NQR_line_MHz": 107}, "As2": {"Vzz_1e21_V_per_m2": -13.0, "asymmetry": 0.64, "Vzz_axis": "along b", "isotope": "75As", "quadrupole_coupling_size_MHz": 97.9, "highest_NQR_line_MHz": 52.1}}}, "structure": {"cell": {"a": 4.643, "b": 16.74, "c": 4.454}, "sites": [["Ba", "4c", 0, 0.1047, 0.25], ["Ni", "4c", 0, 0.309, 0.25], ["As", "4c", 0, 0.4546, 0.25], ["As", "4c", 0, 0.7493, 0.25]], "relaxed_in": "r²SCAN", "starting_structure": "a calculated one, made by putting other elements into a structure from the Materials Project or the Crystallography Open Database and relaxing it with the learned potential PET-OMat"}, "ground_state": {"method": "r²SCAN", "program": "our DFT code", "energy_above_hull_meV_per_atom": 33, "magnetic_order": "none"}, "notes_on_the_results": {"notes": ["By Löwdin's projections, As1's p orbital along the axis of Vzz holds 1.41 electrons, and the two across it 1.06 each on average; As2's p orbital along the axis of Vzz holds 1.34 electrons, and the two across it 1.16 each on average. These counts move charge from anions to cations, so they compare only between sites with like neighbours, and to about 0.03 electron. In our tests such counts followed large changes of a gradient, but not always those of about 10%.", "At Ba and Ni, a coarser mesh of k-points may change the gradient by up to a quarter, or by 0.04 × 10²¹ V/m² where it is small.", "Where the asymmetry is near 1, Vzz's sign and axis say little."]}, "run_times": {"this_property": ["Our DFT code, r²SCAN single point with electric field gradients, 2 runs (8 atoms): 13 s (1,050 k-points) and 24 s (2,400 k-points) on 16 vCPUs (AMD EPYC).", "Our DFT code, r²SCAN single point (8 atoms, 512 k-points): 46 s on 4 vCPUs (AMD EPYC).", "Together these used 13 vCPU-minutes."]}}